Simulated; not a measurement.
{"formula": "HfZr2Au", "space_group": "P4mm", "property": "relaxed structure and formation energy", "method": {"name": "r²SCAN", "program": "our DFT code", "known_error": "On alloys and other crystals with few anions or none in our tests, it missed measured formation enthalpies by 0.05 eV per atom and volumes by 1.5% on average. Its competing phases and elements may have used any of our builds. Put on one zero, their energies agreed within 0.13 meV per atom in nine of ten, but about one magnetic run in fifty ended in another state."}, "notes": ["A learned potential took the relaxation's first steps, and DFT finished it. No distortion of lower symmetry was looked for, except any that an order of spins or orbitals brings, so the crystal may be unstable against one.", "The values with spin–orbit coupling rest on a further run, with no atom moved. All the others leave it out. In our tests on six compounds, our DFT code and VASP differed by 0.01 eV per atom on average in the coupling's effect on the formation energy.", "The hull is built from a list of measured and predicted phases of these elements, in the same method. Most of those were relaxed by a learned potential and then loosely by DFT, which in a few left the potential's cell as it was.", "In our tests the cohesive energies of 22 transition metals missed by 0.4 eV per atom on average, and a compound carries its elements' errors in proportion.", "The states at the Fermi level are averaged over about 0.1 eV.", "A label such as Zr1 counts that element's sites, in the structure's order.", "The formation energy is relative to hcp Hf, ω-Zr (lower in r²SCAN than its usual form) and fcc Au.", "Our list of phases has no other structure of this formula, so none was compared."], "structure": {"cell": {"a": 3.226, "c": 8.185}, "sites": [["Hf", "1a", 0, 0, 0], ["Zr", "1a", 0, 0, 0.4651], ["Zr", "1b", 0.5, 0.5, 0.74], ["Au", "1b", 0.5, 0.5, 0.2223]], "relaxed_in": "r²SCAN", "before_relaxation": {"source": "a calculated one from the Alexandria database", "space_group": "P4mm", "cell": {"a": 3.235, "c": 8.193}, "sites": [["Hf", "1a", 0, 0, 0], ["Zr", "1a", 0, 0, 0.4711], ["Zr", "1b", 0.5, 0.5, 0.742], ["Au", "1b", 0.5, 0.5, 0.2254]]}}, "values": {"formation_energy_eV_per_atom": -0.314, "energy_above_hull_meV_per_atom": 52, "cohesive_energy_eV_per_atom": 5.6, "band_gap_eV": 0.0, "states_at_fermi_level_per_eV_per_atom": 0.63, "unenhanced_sommerfeld_coefficient_mJ_per_K2_per_mol_of_atoms": 1.48, "density_g_per_cm3": 10.88, "volume_Å3_per_atom": 21.29, "magnetic_order": "none", "formation_energy_with_spin_orbit_eV_per_atom": -0.329, "band_gap_with_spin_orbit_eV": 0.0, "states_at_fermi_level_with_spin_orbit_per_eV_per_atom": 0.62, "dimensions_of_bonding": 3, "is_polar": true, "nearest_neighbours_Å": {"Hf–Au": 2.92, "Zr–Au": 3.03, "Hf–Zr": 3.12}, "neighbours": {"Hf": "4 Au at 2.92 Å, 4 Zr at 3.12 Å and 4 Hf at 3.23 Å [cuboctahedron]", "Zr1": "4 Au at 3.03 Å and 8 Zr (4 at 3.20 and 4 at 3.23 Å) [cuboctahedron]", "Zr2": "4 Hf at 3.12 Å and 8 Zr (4 at 3.20 and 4 at 3.23 Å) [cuboctahedron]", "Au": "4 Hf at 2.92 Å, 4 Zr at 3.03 Å and 4 Au at 3.23 Å [cuboctahedron]"}, "lowest_mixture_of_other_formulas": [{"formula": "Zr3Au", "space_group": "Pm-3n", "share_of_atoms": 0.571, "formation_energy_eV_per_atom": -0.375, "structure_is_from": "the Materials Project"}, {"formula": "Hf2Au", "space_group": "I4/mmm", "share_of_atoms": 0.321, "formation_energy_eV_per_atom": -0.461, "structure_is_from": "the Materials Project"}, {"formula": "HfZr2", "space_group": "P6/mmm", "share_of_atoms": 0.107, "formation_energy_eV_per_atom": -0.03, "structure_is_from": "OQMD"}], "energy_above_that_mixture_meV_per_atom": 52}, "notes_on_the_results": {"notes": ["No lower state came from starting with parallel or opposed spins."]}, "run_times": {"relaxation_and_ground_state": ["The learned potential PET-MAD, first guess at the structure, which DFT may not use (4 atoms): 12 s on 4 vCPUs (AMD EPYC).", "Our DFT code, r²SCAN single point, 11 runs: from 6 s (4 atoms, 512 k-points, light settings) to 47 s (8 atoms, 256 k-points, spin-polarised, light settings) on 4 vCPUs, summing to 2.7 min.", "Our DFT code, r²SCAN relaxation (4 atoms, 432 k-points, 5 steps): 20 s on 4 vCPUs (Intel Xeon).", "Our DFT code, r²SCAN relaxation (4 atoms, 2,560 k-points, 4 steps): 12 s on 16 vCPUs (AMD EPYC).", "Our DFT code, r²SCAN single point with band energies (4 atoms, 486 k-points, bands at 234 k-points): 12 s on 4 vCPUs (AMD EPYC).", "Our DFT code, r²SCAN single point with density of states (4 atoms, 1,600 k-points): 27 s on 4 vCPUs (Intel Xeon).", "Our DFT code, r²SCAN+SOC single point with density of states (4 atoms, 1,600 k-points): 22 s on 16 vCPUs (Intel Xeon).", "Together these used 25 vCPU-minutes."]}}